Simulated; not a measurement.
{"material": "amorphous Mg₀.₆Ga₀.₄O₁.₂ on 4H-SiC", "family": "amorphous insulators on GaN and silicon carbide", "design": {"channel": "4H-SiC", "host": "Mg", "guest": "Ga", "share": 0.4, "nitrogen": 0}, "what": "one cell of amorphous Mg₀.₆Ga₀.₄O₁.₂", "formula": "Ga24Mg36O72", "method": "Quenched from the melt with the learned potential PET-MAD, which also gave the vibrations, and relaxed with its cell in r²SCAN (our DFT code). The gap with vibrations is from one snapshot, so its difference from the gap at rest is noisy. A gap is at Γ. It passes over one filled level for every 20 anions, and up to as many empty ones that are spread over fewer than ten atoms. The optical permittivity is from r²SCAN in VASP.", "check_against_measurements": {"summary": "Barriers for holes were compared with 18 photoemission values from three groups, mostly of simple oxides on GaN. A change of insulator within one group's values was 0.63 eV off, against 1.03 eV for predicting no change, but among the metal oxides alone it was hardly better than predicting no change. Barriers for electrons failed the same check (1.6 eV off, no better than no change), and oxynitrides, the interface's own dipole and the other properties are unchecked.", "properties": {"barrier for holes": {"bar": "missed, with an error in a change of 0.63 eV, where 0.5 was allowed and predicting no change gives 1.03", "least_change_taken_as_resolved": "0.65 eV"}}, "failed": {"barrier for electrons": "an error in a change of 1.63 eV, against a bar of 0.50 and 1.60 for predicting no change"}}, "known_limit": "Against 12 measured cases on GaN and SiC, ten of this method's conduction edges were within about 0.8 eV, as often high as low. MgO's was about 3 eV too low, and that of an oxide of Al and Ti 1.5 eV too high. So a change in the barrier for electrons between insulators was no better than predicting none.", "caveats": ["By our own rule, a cell is partly crystallised if its cations' strongest Bragg peak is over half a perfect crystal's. Glassy ones have 0.15 to 0.4 of it, and some lie between.", "The hybrid's gaps of these glasses can miss those of real films by about 2 eV either way. Silica's is 9.9 eV against a measured 8.9 (Afanas'ev and Stesmans, 2000), and MgO's barriers on GaN are 2.3 eV for holes and 0.1 for electrons, against a measured 1.2 and 2.8 (Supardan and colleagues, 2019)."], "quench_ps": 14.4, "partly_crystallised": false, "density_g_cm3": 3.864, "optical_permittivity_zz": 3.079, "gap_ev": {"r2scan": 2.953, "hse06": 4.026, "dielectric_dependent_pbe0": 5.481, "dielectric_dependent_pbe0_with_vibrations": 5.223}, "cations": {"Ga": {"anions_around": 4.125, "median_bond_angstrom": 1.856}, "Mg": {"anions_around": 4.722, "median_bond_angstrom": 2.03}}, "largest_force_left_ev_angstrom": 0.039, "structure_from_learned_potential": {"lattice_angstrom": [[11.679, 0.0, 0.0], [0.0, 11.679, 0.0], [0.0, 0.0, 11.679]], "sites_fractional": [["O", 0.5727, 0.2412, 0.6819], ["Ga", 0.5184, 0.0766, 0.3496], ["Ga", 0.2143, 0.3205, 0.43], ["Mg", 0.8289, 0.83, 0.123], ["O", 0.1911, 0.5885, 0.6551], ["O", 0.4016, 0.427, 0.6695], ["O", 0.8018, 0.7677, 0.7203], ["O", 0.0093, 0.9136, 0.9684], ["Ga", 0.8658, 0.7031, 0.4569], ["O", 0.5781, 0.4215, 0.4637], ["Mg", 0.5925, 0.571, 0.5582], ["O", 0.9099, 0.5222, 0.1115], ["O", 0.2433, 0.2975, 0.1116], ["Mg", 0.3264, 0.7755, 0.8313], ["O", 0.6051, 0.9219, 0.5912], ["O", 0.7514, 0.2654, 0.3075], ["Mg", 0.9177, 0.8694, 0.6477], ["Mg", 0.0359, 0.7402, 0.9787], ["Ga", 0.1363, 0.5296, 0.7879], ["O", 0.074, 0.5859, 0.9192], ["O", 0.9591, 0.2735, 0.2063], ["O", 0.7511, 0.9353, 0.0081], ["Mg", 0.6344, 0.2571, 0.1838], ["O", 0.6099, 0.1287, 0.9195], ["O", 0.9271, 0.7283, 0.309], ["Ga", 0.1661, 0.7491, 0.6227], ["O", 0.0547, 0.7984, 0.7198], ["O", 0.8721, 0.7302, 0.9979], ["Ga", 0.6817, 0.6328, 0.2987], ["Mg", 0.596, 0.961, 0.9347], ["Ga", 0.0942, 0.9043, 0.8368], ["Mg", 0.7729, 0.6074, 0.0372], ["O", 0.7147, 0.717, 0.1727], ["Mg", 0.5255, 0.6866, 0.8981], ["Mg", 0.6465, 0.0111, 0.1581], ["O", 0.9723, 0.0038, 0.733], ["Ga", 0.388, 0.8976, 0.0399], ["Mg", 0.4117, 0.47, 0.828], ["O", 0.3097, 0.7929, 0.6622], ["Ga", 0.5283, 0.233, 0.8401], ["O", 0.7604, 0.4962, 0.3057], ["O", 0.6389, 0.9759, 0.3269], ["Mg", 0.0959, 0.0783, 0.3939], ["Ga", 0.7091, 0.3367, 0.6675], ["Mg", 0.8517, 0.571, 0.7115], ["O", 0.7617, 0.2941, 0.8073], ["O", 0.3068, 0.4098, 0.3315], ["Mg", 0.0584, 0.1973, 0.9266], ["O", 0.3756, 0.1967, 0.8152], ["Ga", 0.8641, 0.1517, 0.2481], ["O", 0.1194, 0.9272, 0.3171], ["O", 0.4092, 0.7379, 0.0204], ["O", 0.3581, 0.0669, 0.3739], ["Mg", 0.7914, 0.8199, 0.8884], ["O", 0.2703, 0.9046, 0.1392], ["Ga", 0.3219, 0.0973, 0.5239], ["Mg", 0.8456, 0.1686, 0.5075], ["Ga", 0.202, 0.4127, 0.0088], ["Mg", 0.8363, 0.3887, 0.1862], ["Mg", 0.4401, 0.8553, 0.578], ["O", 0.8999, 0.151, 0.9154], ["Mg", 0.5501, 0.7288, 0.1225], ["O", 0.6883, 0.495, 0.6902], ["O", 0.9166, 0.9595, 0.1841], ["O", 0.9987, 0.4587, 0.7364], ["O", 0.5077, 0.3783, 0.2023], ["O", 0.9633, 0.1986, 0.6219], ["O", 0.5379, 0.7109, 0.6306], ["O", 0.0866, 0.1105, 0.0762], ["Ga", 0.0892, 0.0984, 0.6782], ["Mg", 0.1263, 0.7532, 0.3209], ["O", 0.9144, 0.5948, 0.5522], ["O", 0.423, 0.5851, 0.4764], ["Mg", 0.856, 0.1383, 0.7551], ["O", 0.5303, 0.3809, 0.903], ["Ga", 0.9885, 0.6179, 0.2074], ["O", 0.4082, 0.0274, 0.6385], ["O", 0.1306, 0.2425, 0.7504], ["O", 0.2809, 0.6796, 0.2738], ["O", 0.2486, 0.4285, 0.8558], ["O", 0.7004, 0.6972, 0.4422], ["O", 0.5213, 0.6316, 0.2688], ["O", 0.0848, 0.5438, 0.3129], ["O", 0.1161, 0.7221, 0.4805], ["O", 0.0527, 0.3577, 0.9855], ["Mg", 0.5623, 0.4427, 0.0615], ["O", 0.7547, 0.0952, 0.627], ["Mg", 0.0735, 0.5571, 0.5016], ["O", 0.1666, 0.0646, 0.5437], ["Mg", 0.0958, 0.9457, 0.1271], ["Ga", 0.2302, 0.5264, 0.2523], ["Mg", 0.9416, 0.915, 0.3414], ["O", 0.793, 0.3277, 0.5357], ["O", 0.4092, 0.9377, 0.8842], ["O", 0.7599, 0.1347, 0.1293], ["Ga", 0.1081, 0.2316, 0.1723], ["O", 0.246, 0.5354, 0.0963], ["O", 0.5431, 0.1627, 0.4793], ["O", 0.4035, 0.8447, 0.4108], ["O", 0.8287, 0.5298, 0.8864], ["O", 0.1078, 0.3904, 0.5208], ["Mg", 0.8956, 0.0291, 0.0271], ["Ga", 0.9598, 0.4816, 0.9541], ["Ga", 0.3453, 0.0452, 0.788], ["O", 0.6202, 0.8171, 0.8486], ["Mg", 0.6925, 0.4401, 0.8702], ["O", 0.7148, 0.3611, 0.0617], ["Ga", 0.4072, 0.6971, 0.3706], ["Ga", 0.6012, 0.0878, 0.6057], ["Ga", 0.648, 0.7992, 0.6939], ["O", 0.403, 0.6294, 0.8097], ["O", 0.0865, 0.7285, 0.1441], ["O", 0.3144, 0.256, 0.5401], ["Mg", 0.3689, 0.6031, 0.6416], ["Ga", 0.0345, 0.3335, 0.651], ["Mg", 0.4757, 0.3185, 0.56], ["O", 0.5359, 0.9075, 0.0909], ["Mg", 0.381, 0.2668, 0.2067], ["O", 0.6084, 0.5909, 0.0026], ["Mg", 0.2859, 0.3083, 0.7206], ["Mg", 0.2506, 0.7116, 0.0825], ["Mg", 0.2958, 0.9282, 0.3054], ["O", 0.9246, 0.0881, 0.3817], ["Ga", 0.7195, 0.3808, 0.4087], ["Mg", 0.6903, 0.8772, 0.4496], ["O", 0.1894, 0.0245, 0.7916], ["O", 0.5112, 0.1445, 0.2073], ["Mg", 0.4714, 0.4729, 0.3406], ["Mg", 0.7544, 0.2168, 0.9677], ["O", 0.8616, 0.8622, 0.4856], ["O", 0.1655, 0.2127, 0.3245], ["O", 0.1919, 0.7947, 0.9211]]}, "structure_after_r2scan": {"lattice_angstrom": [[11.877, 0.27, 0.032], [0.27, 11.799, 0.104], [0.032, 0.104, 11.355]], "sites_fractional": [["O", 0.575, 0.2411, 0.6836], ["Ga", 0.5161, 0.0766, 0.3468], ["Ga", 0.2141, 0.3216, 0.431], ["Mg", 0.8304, 0.8255, 0.1394], ["O", 0.1812, 0.5894, 0.6487], ["O", 0.3929, 0.4205, 0.6668], ["O", 0.8051, 0.782, 0.7227], ["O", 0.0123, 0.9127, 0.971], ["Ga", 0.8634, 0.7074, 0.4546], ["O", 0.5759, 0.4216, 0.4739], ["Mg", 0.5847, 0.5771, 0.5688], ["O", 0.9134, 0.5187, 0.1193], ["O", 0.2464, 0.2994, 0.1166], ["Mg", 0.3278, 0.7679, 0.8275], ["O", 0.6082, 0.9344, 0.595], ["O", 0.7578, 0.2623, 0.3202], ["Mg", 0.9161, 0.88, 0.6485], ["Mg", 0.0386, 0.74, 0.9779], ["Ga", 0.1306, 0.5279, 0.7851], ["O", 0.0715, 0.584, 0.9211], ["O", 0.9564, 0.2602, 0.1979], ["O", 0.7475, 0.931, 0.0127], ["Mg", 0.6402, 0.2563, 0.1944], ["O", 0.6125, 0.1214, 0.9194], ["O", 0.9146, 0.7323, 0.2971], ["Ga", 0.1604, 0.7512, 0.6165], ["O", 0.0533, 0.8026, 0.7191], ["O", 0.8785, 0.7283, 0.008], ["Ga", 0.6792, 0.6353, 0.3], ["Mg", 0.5914, 0.956, 0.9326], ["Ga", 0.096, 0.9056, 0.8347], ["Mg", 0.7761, 0.6082, 0.0411], ["O", 0.7101, 0.7164, 0.1678], ["Mg", 0.5326, 0.6742, 0.8781], ["Mg", 0.6411, 0.0146, 0.15], ["O", 0.9763, 0.0094, 0.7321], ["Ga", 0.3883, 0.8916, 0.0358], ["Mg", 0.4075, 0.4621, 0.8287], ["O", 0.3046, 0.7811, 0.6529], ["Ga", 0.5248, 0.2286, 0.8451], ["O", 0.7531, 0.4953, 0.3046], ["O", 0.636, 0.9752, 0.3231], ["Mg", 0.0935, 0.083, 0.3918], ["Ga", 0.6991, 0.3439, 0.6724], ["Mg", 0.8494, 0.5597, 0.7103], ["O", 0.7603, 0.2958, 0.811], ["O", 0.3108, 0.4096, 0.3379], ["Mg", 0.057, 0.1962, 0.9288], ["O", 0.3765, 0.1922, 0.8158], ["Ga", 0.8705, 0.1356, 0.2389], ["O", 0.1224, 0.9314, 0.3133], ["O", 0.4132, 0.734, 0.0113], ["O", 0.3584, 0.0714, 0.3659], ["Mg", 0.7894, 0.8137, 0.8952], ["O", 0.2705, 0.8959, 0.1361], ["Ga", 0.3175, 0.0952, 0.5207], ["Mg", 0.8481, 0.1844, 0.497], ["Ga", 0.2017, 0.4122, 0.0096], ["Mg", 0.8383, 0.3839, 0.1905], ["Mg", 0.4362, 0.8543, 0.58], ["O", 0.9014, 0.1507, 0.9189], ["Mg", 0.5522, 0.7286, 0.1128], ["O", 0.6807, 0.5008, 0.7004], ["O", 0.9145, 0.968, 0.1859], ["O", 0.9975, 0.4577, 0.7399], ["O", 0.511, 0.3796, 0.2109], ["O", 0.966, 0.2053, 0.6168], ["O", 0.5456, 0.7244, 0.6385], ["O", 0.1064, 0.112, 0.0752], ["Ga", 0.0897, 0.1009, 0.6775], ["Mg", 0.1384, 0.7588, 0.3132], ["O", 0.912, 0.5949, 0.5503], ["O", 0.4276, 0.5921, 0.4817], ["Mg", 0.8599, 0.1461, 0.752], ["O", 0.5271, 0.3741, 0.9096], ["Ga", 0.9912, 0.6196, 0.2068], ["O", 0.3956, 0.0166, 0.636], ["O", 0.1297, 0.2406, 0.753], ["O", 0.2845, 0.6729, 0.2748], ["O", 0.2454, 0.4266, 0.8523], ["O", 0.7011, 0.7042, 0.4416], ["O", 0.5226, 0.6328, 0.2672], ["O", 0.088, 0.5419, 0.3141], ["O", 0.101, 0.7283, 0.4735], ["O", 0.057, 0.3565, 0.9904], ["Mg", 0.5635, 0.4438, 0.0673], ["O", 0.7656, 0.1006, 0.6191], ["Mg", 0.0704, 0.5604, 0.4996], ["O", 0.1667, 0.0634, 0.5412], ["Mg", 0.1011, 0.9511, 0.1216], ["Ga", 0.2324, 0.5254, 0.2531], ["Mg", 0.9493, 0.9173, 0.3473], ["O", 0.7926, 0.3398, 0.5447], ["O", 0.4101, 0.9329, 0.8781], ["O", 0.7542, 0.1339, 0.1309], ["Ga", 0.1108, 0.234, 0.1703], ["O", 0.2503, 0.5329, 0.0927], ["O", 0.5395, 0.1635, 0.477], ["O", 0.3997, 0.8463, 0.4072], ["O", 0.8303, 0.5289, 0.8896], ["O", 0.1105, 0.395, 0.5245], ["Mg", 0.8862, 0.0186, 0.018], ["Ga", 0.9621, 0.482, 0.9584], ["Ga", 0.3411, 0.0448, 0.7874], ["O", 0.6228, 0.8094, 0.8568], ["Mg", 0.6955, 0.4415, 0.8841], ["O", 0.7161, 0.361, 0.0651], ["Ga", 0.4093, 0.7007, 0.3674], ["Ga", 0.6164, 0.0955, 0.6012], ["Ga", 0.6536, 0.8097, 0.696], ["O", 0.4036, 0.6196, 0.8026], ["O", 0.0916, 0.7242, 0.1455], ["O", 0.3121, 0.2508, 0.5428], ["Mg", 0.3518, 0.5918, 0.6375], ["Ga", 0.034, 0.3344, 0.6515], ["Mg", 0.4713, 0.3129, 0.5593], ["O", 0.5303, 0.9075, 0.0925], ["Mg", 0.3877, 0.2731, 0.206], ["O", 0.6155, 0.583, 0.995], ["Mg", 0.2817, 0.305, 0.7207], ["Mg", 0.2549, 0.708, 0.0764], ["Mg", 0.2964, 0.9363, 0.3008], ["O", 0.9288, 0.0857, 0.3847], ["Ga", 0.7153, 0.3839, 0.4123], ["Mg", 0.6914, 0.881, 0.4499], ["O", 0.1887, 0.0241, 0.7957], ["O", 0.5153, 0.1502, 0.2022], ["Mg", 0.4715, 0.4763, 0.3465], ["Mg", 0.7526, 0.2159, 0.97], ["O", 0.8595, 0.8634, 0.4842], ["O", 0.1587, 0.219, 0.3291], ["O", 0.193, 0.7882, 0.9179]]}, "run_times": ["r²SCAN and HSE06 on the channel's crystal in our DFT code (8 atoms): 8 s on 16 vCPUs (Intel Xeon).", "melt, quench and vibrations of the glass with PET-MAD, 6 runs (132 atoms): 2,598 to 3,046 s each on 4 vCPUs (AMD EPYC).", "r²SCAN relaxation of the glass in our DFT code, 6 runs (132 atoms): 172 to 951 s each on 16 vCPUs (AMD EPYC, Intel Xeon).", "levels of the glass in our DFT code, once with HSE06 and twice with dielectric-dependent PBE0, 6 runs (132 atoms): 370 to 1,791 s each on 16 vCPUs (AMD EPYC, Intel Xeon).", "melt and quench of the insulator on the channel with PET-MAD, 10 runs (301 atoms): 788 to 1,693 s each on 16 vCPUs (AMD EPYC, Intel Xeon).", "r²SCAN relaxation of the stack in our DFT code, 10 runs (397 atoms): 201 to 540 s each on 16 vCPUs (AMD EPYC, Intel Xeon)."]}